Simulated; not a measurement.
{"formula": "CuInSe2", "space_group": "I-42d", "property": "sound speeds, the Debye temperature, and rough estimates of the thermal conductivity", "method": {"name": "Christoffel's equation for sound, starting from the crystal as relaxed in AM05", "program": "VASP 6.6.1", "run_in": "AM05", "by_quantity": ["Debye temperature, longitudinal speed of sound, transverse speed of sound: AM05, from the elastic constants"], "in_general": "The elastic constants, from strained cells in the ground state's own method, give the speeds and the Debye temperature. Cahill's model gives the conductivity of a glass, and Slack's formula a rough one for the crystal, with no scattering calculated and the anharmonicity guessed from Poisson's ratio. In our test on 51 measured crystals, with r²SCAN's elastic constants, Slack's was typically off by a factor of 2.6, either way. The ground state's own program gives the stresses. Our own scripts fit the elastic constants to them, and apply the published formulas."}, "values": {"longitudinal_sound_speed_of_a_polycrystal_in_km/s": 3.98, "shear_sound_speed_of_a_polycrystal_in_km/s": 2.02, "Debye_mean_of_the_sound_speeds_in_km/s": 2.24, "highest_sound_speed_in_any_direction_in_km/s": 4.25, "lowest_sound_speed_in_any_direction_in_km/s": 1.56, "acoustic_impedance_of_a_polycrystal_in_MRayl": 22.9, "Debye_temperature_from_the_elastic_constants_in_K": 230, "least_lattice_thermal_conductivity_at_300_K_by_Cahill's_model_in_W/(m_K)": 0.51, "lattice_thermal_conductivity_at_300_K_by_Slack's_formula_in_W/(m_K)": null}, "structure": {"cell": {"a": 5.782, "c": 11.624}, "sites": [["Cu", "4a", 0, 0, 0], ["In", "4b", 0, 0, 0.5], ["Se", "8d", 0.2171, 0.25, 0.125]], "relaxed_in": "AM05", "starting_structure": "a measured one from the Crystallography Open Database"}, "notes_on_the_results": {"notes": ["Sound, from the elastic constants by VASP's AM05: in a polycrystal 3.98 km/s lengthwise and 2.02 in shear, from a bulk modulus of 59.7 GPa, a shear modulus of 23.4 GPa and a density of 5.75 g/cm³. Its acoustic impedance is 22.9 MRayl.", "The three waves' speeds in km/s are 3.69, 2.40 and 2.39 along a; 3.71, 2.40 and 2.40 along c. Over all directions they range from 1.56 to 4.25.", "Debye temperature: 230 K, from a mean speed of 2.24 km/s, which is over the single crystal's directions and weights the slowest waves most.", "Cahill's model gives 0.51 W/(m K) at 300 K for the conductivity that its lattice would have as a glass, which is roughly the least that it could have.", "In AM05 it is a metal, whose electrons carry and scatter heat, so Slack's estimate is left out."]}, "run_times": {"this_calculation": ["The learned potential PET-OMat, finite-difference Hessian to precondition DFT's relaxation, 4 runs (8 atoms): 11 to 16 s each on 4 vCPUs (AMD EPYC), summing to 58 s.", "VASP, AM05 relaxation in a fixed cell for the elastic constants, 4 runs (8 atoms, 12×12×12 k-mesh): from 10 min (3 steps) to 55 min (4 steps) on 16 vCPUs (AMD EPYC), summing to 1.8 h.", "Together these used 30 vCPU-hours."]}}